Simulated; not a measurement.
{"formula": "VFeCoIr", "space_group": "Pmmm", "property": "Bader charges", "method": {"name": "r²SCAN, with Bader's analysis of the density", "program": "our DFT code", "known_error": "In our tests on over 100 crystals, our DFT code's and VASP's mean charges of an element differed by 0.01 e in the median, and by about 0.3 e at most, in perchlorates, where our DFT code's match a calculation with all the electrons."}, "notes": ["A Bader charge is not an oxidation state: in a salt it's usually smaller, and in an alloy it also counts how the atoms share the space.", "Our own script averages the atoms' charges, and gives any maximum of the density on a bond between two like atoms of a non-metal or metalloid to those atoms.", "Electrons between the atoms, as in an electride, count as an atom's unless the density has a maximum there.", "The values leave out spin–orbit coupling.", "The remaining notes are on the crystal's structure and ground state.", "r²SCAN puts the magnetic metals Cr, Fe and Co too low in energy beside many of their compounds, so one that has been made can seem unstable, most of all where that element is among its competing phases.", "r²SCAN can give a metal moments that are too large, or that the real one lacks, and can choose the wrong order."], "values": {"mean_charges_e": {"V": 1.15, "Fe": 0.26, "Co": -0.13, "Ir": -1.29}, "mean_basin_volumes_Å3": {"V": 9.2, "Fe": 10.9, "Co": 11.5, "Ir": 18.4}}, "structure": {"cell": {"a": 3.622, "b": 3.681, "c": 3.749}, "sites": [["V", "1a", 0, 0, 0], ["Fe", "1g", 0, 0.5, 0.5], ["Co", "1d", 0.5, 0, 0.5], ["Ir", "1f", 0.5, 0.5, 0]], "relaxed_in": "r²SCAN", "starting_structure": "a calculated one from the Alexandria database"}, "ground_state": {"method": "r²SCAN", "program": "our DFT code", "energy_above_hull_meV_per_atom": 165, "magnetic_order": "ferrimagnetic"}, "run_times": {"this_property": ["Our DFT code, r²SCAN single point with Bader charges (4 atoms, 4,056 k-points, spin-polarised): 68 s on 16 vCPUs (AMD EPYC)."]}}